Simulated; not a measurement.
{"formula": "VCrAl", "space_group": "P3m1", "property": "altermagnetism and spin splitting", "method": {"name": "r²SCAN", "program": "dft", "known_error": "Its classing of a given order agreed with a second analysis for all 137 antiferromagnets in our tests, so it is as sure as the calculated order and structure."}, "notes": ["In the calculated order, spins are opposed in all of the Cr–V pairs at 2.54 Å and in all of the Cr–Cr pairs at 2.63 Å. The real crystal's pattern can be another.", "The remaining notes are on the crystal's structure and ground state.", "r²SCAN puts the magnetic metals Cr, Fe and Co too low in energy beside many of their compounds, so one that has been made can seem unstable, most of all where that element is among its competing phases.", "r²SCAN can give a metal moments that are too large, or that the real one lacks, and can choose the wrong order."], "caution": "The crystal's structure or ground state is in some doubt; see the notes after the results.", "values": {"is_altermagnet": false, "largest_spin_moment_within_a_sphere_μB": 2.07}, "structure": {"cell": {"a": 4.248, "c": 2.627}, "sites": [["V", "1a", 0, 0, 0], ["Cr", "1b", "1/3", "2/3", 0.2475], ["Al", "1c", "2/3", "1/3", 0.6141]], "relaxed_in": "r²SCAN", "starting_structure": "a calculated one from the Alexandria database"}, "ground_state": {"method": "r²SCAN", "program": "dft", "energy_above_hull_meV_per_atom": 66, "magnetic_order": "antiferromagnetic"}, "notes_on_the_results": {"notes": ["It isn't an altermagnet, since a translation takes one spin's atoms to the other's, which makes the two spins' bands the same at every k-point. None of the orders that were searched is one.", "The remaining notes are on the crystal's structure and ground state.", "Another structure of this formula, one from OQMD in space group I4mm, lies 43 meV per atom below the crystal."]}}